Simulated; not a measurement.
{"material": "AgZn on Ga₂AsSb(110)", "family": "metallic compounds on III–V and II–VI semiconductors", "design": {"semiconductor": "Ga2AsSb", "face": "(110)", "contact": "AgZn"}, "name": "AgZn on Ga₂AsSb(110)", "semiconductor": "Ga2AsSb", "semiconductor_face": "(110)", "contact": "AgZn", "contact_structure": "relaxed from COD 9008800", "contact_space_group": "Pm-3m", "spin": "none, so any magnetic order is left out", "terminating_element": null, "segregated_element": null, "method": "Periodic cells of alternating semiconductor and contact, each with two interfaces and its own orientation of the contact, which takes the strain. The learned potential PET-MAD chose each cell's endings and arrangement. Our DFT code then relaxed all but the semiconductor's middle in r²SCAN (PAW, 480 eV). A barrier joins r²SCAN's Fermi level to the bulk's HSE06 band edges through the electrostatic potential in that middle, with spin–orbit coupling in the valence edge. It and the interface energy are means of the cell's two interfaces. The interface energy is against the bulk semiconductor and the strained contact, whose strain energy is the learned potential's, at the chemical potentials given, which are in the middle of any range that is left free, and against the pure element for any added atoms. That with no reservoir has each cell at the potentials that favour it least, of those that the two crystals allow with the difference between the two mixed elements held as given. A relaxation has settled once its forces are under 0.12 eV/Å and the next step promises under 0.03 eV, or once they are under 0.35 eV/Å and two steps have gained under 0.03 eV.", "check_against_measurements": {"summary": "This method failed its comparison with measurements on such contacts. Against 47 published barriers of cleanly laid contacts on III–V crystals, nearly all pure metals and two on an antimony-covered face, it was 0.30 eV off (root mean square), and 0.19 eV too low on average. The difference between two contacts on one crystal was 0.22 eV off, which is worse than the 0.17 eV of predicting none, though the difference between two semiconductors under one metal did beat that. These compounds, the ordered alloys and interface energies are unchecked. So these values are this method's, and aren't known to be a real contact's.", "properties": {}}, "notes": ["arsenic's chemical potential is against its layers as r²SCAN relaxed them, which lie much further apart than in grey arsenic", "every interface is clean and at 0 K; the search lets the outer 3 to 4 Å of each crystal mix, which for a reactive metal can take up most or all of the contact, as that may be only 11 Å thick", "the search is short and can miss the lowest arrangement, and the barriers have no image lowering or band bending", "the k-mesh is shifted to leave out the zone's centre, so states at a band's very edge aren't sampled; a negative barrier means that the Fermi level lies in the band, and its size is rough", "VASP supplied the band edges' small steps from the k-mesh to the true extrema, and the spin–orbit shift", "the two mixed elements' chemical potentials differ as the energies of formation of GaAs and GaSb do, or as nearly as the contact allows", "Ga₂AsSb is an ordered crystal, which stands for the alloy with equal parts", "a parent compound's calculated gap is 0.2 to 0.4 eV too narrow, so this crystal's is probably narrower than the real alloy's"], "caution": "Some of these results are doubtful; see the notes after them.", "electron_barrier_eV": 0.25, "hole_barrier_eV": 0.16, "hse06_band_gap_eV": 0.41, "interface_energy_J_per_m2": 0.48, "interface_energy_with_no_reservoir_J_per_m2": 0.53, "values_are": "means over the cells", "cells_without_a_result": 0, "barrier_standard_error_eV": 0.08, "barrier_standard_error_is": "from the 0.14 eV by which such a contact's cells usually scatter", "chemical_potentials_against_the_elements_eV": {"Ga": -0.2, "As": -0.63, "Sb": -0.2, "Ag": -0.03, "Zn": -0.03}, "cells": [{"contact_face": "(100)", "contact_strains_percent": [-0.3, -6.0], "area_angstrom2": 74.0, "formula": "Ag33As18Ga33Sb18Zn39", "electron_barrier_eV": 0.27, "hole_barrier_eV": 0.14, "interface_energy_J_per_m2": 0.65, "k_mesh": [4, 2, 1], "largest_force_eV_per_angstrom": 0.044, "relaxation_settled": true, "thickest_mixed_layer_angstrom": 0.0, "contact_atoms": 72, "contact_atoms_over_3.6_angstrom_from_the_semiconductors": 52, "structure_from_the_learned_potential": {"lattice_angstrom": [[0.0, 5.905, 0.0], [-12.527, 0.0, 0.0], [-6.045, 1.477, 39.749]], "species": ["Ag", "Ag", "Ag", "Ag", "Ag", "Ag", "Ag", "Ag", "Zn", "Zn", "Zn", "Zn", "Zn", "Zn", "Zn", "Zn", "Zn", "Sb", "Ga", "Ga", "Ga", "Sb", "Sb", "As", "As", "As", "Ga", "Ga", "Ga", "Ga", "Ga", "Ga", "Sb", "Sb", "Sb", "As", "Ga", "As", "Ga", "As", "Ga", "Ga", "Sb", "Ga", "Sb", "Ga", "Sb", "As", "Ga", "As", "Ga", "As", "Ga", "Ga", "Sb", "Ga", "Sb", "Ga", "Sb", "As", "Ga", "As", "Ga", "As", "Ga", "Ga", "Sb", "Ga", "Sb", "Ga", "Sb", "As", "As", "As", "Ga", "Ga", "Ga", "Ga", "Ga", "Ga", "Sb", "Sb", "Sb", "As", "As", "As", "Zn", "Zn", "Zn", "Ag", "Zn", "Zn", "Zn", "Ag", "Ag", "Ag", "Ag", "Ag", "Ag", "Ag", "Ag", "Zn", "Zn", "Zn", "Zn", "Zn", "Zn", "Zn", "Zn", "Ag", "Ag", "Ag", "Ag", "Ag", "Ag", "Ag", "Ag", "Zn", "Zn", "Zn", "Zn", "Zn", "Zn", "Zn", "Zn", "Ag", "Ag", "Ag", "Ag", "Ag", "Ag", "Ag", "Ag", "Zn", "Zn", "Zn", "Zn", "Zn", "Zn", "Zn", "Zn"], "cartesian_positions_angstrom": [[-4.18, 3.566, -15.785], [-10.495, 3.597, -15.735], [-10.51, 0.578, -15.687], [-4.184, 0.627, -15.696], [-1.078, 3.58, -15.373], [-7.308, 3.581, -15.41], [-1.069, 0.599, -15.32], [-7.292, 0.589, -15.339], [-9.098, 2.084, -13.972], [-5.529, 2.152, -13.953], [-2.82, 2.216, -13.937], [-9.157, 5.048, -13.866], [-11.877, 2.132, -13.893], [-11.912, 4.869, -13.789], [-2.823, 4.996, -13.825], [-5.42, 5.032, -13.787], [-7.372, 3.667, -12.73], [-10.397, 1.584, -11.593], [-4.141, 5.657, -11.564], [-12.475, 5.713, -11.569], [-8.345, 5.707, -11.457], [-2.067, 1.458, -11.575], [-6.265, 1.483, -11.456], [-12.522, 4.458, -9.403], [-4.165, 4.431, -9.39], [-8.349, 4.46, -9.309], [-10.43, 3.107, -9.429], [-2.079, 3.057, -9.456], [-6.25, 3.098, -9.356], [-12.528, 5.804, -7.306], [-4.16, 5.812, -7.306], [-8.364, 5.838, -7.261], [-10.452, 1.496, -7.34], [-2.08, 1.49, -7.336], [-6.255, 1.472, -7.3], [-8.351, 4.429, -5.22], [-10.439, 3.055, -5.22], [-4.176, 4.429, -5.22], [-6.264, 3.055, -5.22], [-12.527, 4.429, -5.22], [-2.088, 3.055, -5.22], [-8.351, 5.803, -3.132], [-10.439, 1.476, -3.132], [-4.176, 5.803, -3.132], [-6.264, 1.476, -3.132], [-12.527, 5.803, -3.132], [-2.088, 1.476, -3.132], [-8.351, 4.429, -1.044], [-10.439, 3.055, -1.044], [-4.176, 4.429, -1.044], [-6.264, 3.055, -1.044], [-12.527, 4.429, -1.044], [-2.088, 3.055, -1.044], [-8.351, 5.803, 1.044], [-10.439, 1.476, 1.044], [-4.176, 5.803, 1.044], [-6.264, 1.476, 1.044], [-12.527, 5.803, 1.044], [-2.088, 1.476, 1.044], [-8.351, 4.429, 3.132], [-10.439, 3.055, 3.132], [-4.176, 4.429, 3.132], [-6.264, 3.055, 3.132], [-12.527, 4.429, 3.132], [-2.088, 3.055, 3.132], [-8.351, 5.803, 5.22], [-10.439, 1.476, 5.22], [-4.176, 5.803, 5.22], [-6.264, 1.476, 5.22], [-12.527, 5.803, 5.22], [-2.088, 1.476, 5.22], [-4.179, 4.409, 7.247], [-12.529, 4.417, 7.261], [-8.354, 4.415, 7.266], [-2.086, 3.062, 7.326], [-10.441, 3.037, 7.347], [-6.274, 3.044, 7.336], [-4.14, 5.876, 9.216], [-0.03, 5.84, 9.277], [-8.349, 5.801, 9.311], [-10.44, 1.481, 9.488], [-6.264, 1.5, 9.48], [-2.077, 1.577, 9.521], [-4.251, 4.616, 11.374], [-12.443, 4.503, 11.381], [-8.421, 4.441, 11.392], [-10.449, 3.034, 11.675], [-6.276, 3.192, 11.571], [-2.123, 3.399, 11.766], [-2.548, 0.809, 12.245], [-5.336, 0.846, 12.348], [-11.624, 0.697, 12.452], [-8.862, 0.622, 12.637], [-6.952, 4.954, 13.755], [-10.339, 4.93, 14.315], [-0.875, 5.073, 13.913], [-3.911, 5.128, 14.209], [-0.824, 2.181, 13.945], [-3.956, 2.232, 14.259], [-7.031, 2.07, 13.938], [-10.282, 2.078, 14.238], [-8.443, 3.584, 15.694], [-5.721, 3.638, 15.757], [-2.212, 3.623, 15.794], [-12.027, 3.551, 15.835], [-8.459, 0.537, 15.673], [-5.724, 0.555, 15.75], [-2.214, 0.638, 15.762], [-12.02, 0.615, 15.814], [-7.097, 2.078, 17.58], [-3.993, 2.096, 17.238], [-0.888, 2.094, 17.669], [-10.182, 2.078, 17.198], [-7.132, 5.038, 17.676], [-3.974, 5.057, 17.276], [-0.845, 5.058, 17.701], [-10.203, 5.043, 17.292], [-8.866, 3.524, 19.132], [-5.347, 3.558, 19.129], [-2.637, 3.571, 19.152], [-11.591, 3.538, 19.113], [-8.867, 0.645, 19.148], [-5.348, 0.621, 19.14], [-2.636, 0.62, 19.164], [-11.588, 0.645, 19.132], [-7.095, 2.09, 20.621], [-3.986, 2.087, 21.046], [-0.855, 2.095, 20.63], [-10.243, 2.1, 21.041], [-7.114, 5.038, 20.631], [-3.99, 5.044, 21.038], [-0.84, 5.042, 20.637], [-10.234, 5.034, 20.995], [-8.457, 3.546, 22.5], [-5.744, 3.552, 22.513], [-2.241, 3.551, 22.532], [-12.018, 3.552, 22.491], [-8.484, 0.635, 22.492], [-5.766, 0.624, 22.503], [-2.208, 0.627, 22.507], [-11.982, 0.626, 22.494]]}, "structure_relaxed_in_r2scan": {"lattice_angstrom": [[0.0, 5.905, 0.0], [-12.527, 0.0, 0.0], [-6.05, 1.442, 39.833]], "species": ["Ag", "Ag", "Ag", "Ag", "Ag", "Ag", "Ag", "Ag", "Zn", "Zn", "Zn", "Zn", "Zn", "Zn", "Zn", "Zn", "Zn", "Sb", "Ga", "Ga", "Ga", "Sb", "Sb", "As", "As", "As", "Ga", "Ga", "Ga", "Ga", "Ga", "Ga", "Sb", "Sb", "Sb", "As", "Ga", "As", "Ga", "As", "Ga", "Ga", "Sb", "Ga", "Sb", "Ga", "Sb", "As", "Ga", "As", "Ga", "As", "Ga", "Ga", "Sb", "Ga", "Sb", "Ga", "Sb", "As", "Ga", "As", "Ga", "As", "Ga", "Ga", "Sb", "Ga", "Sb", "Ga", "Sb", "As", "As", "As", "Ga", "Ga", "Ga", "Ga", "Ga", "Ga", "Sb", "Sb", "Sb", "As", "As", "As", "Zn", "Zn", "Zn", "Ag", "Zn", "Zn", "Zn", "Ag", "Ag", "Ag", "Ag", "Ag", "Ag", "Ag", "Ag", "Zn", "Zn", "Zn", "Zn", "Zn", "Zn", "Zn", "Zn", "Ag", "Ag", "Ag", "Ag", "Ag", "Ag", "Ag", "Ag", "Zn", "Zn", "Zn", "Zn", "Zn", "Zn", "Zn", "Zn", "Ag", "Ag", "Ag", "Ag", "Ag", "Ag", "Ag", "Ag", "Zn", "Zn", "Zn", "Zn", "Zn", "Zn", "Zn", "Zn"], "cartesian_positions_angstrom": [[-4.176, 3.578, -15.831], [-10.486, 3.629, -15.798], [-10.497, 0.599, -15.708], [-4.196, 0.635, -15.722], [-1.092, 3.613, -15.424], [-7.306, 3.607, -15.455], [-1.069, 0.632, -15.354], [-7.307, 0.608, -15.333], [-9.108, 2.143, -13.963], [-5.53, 2.188, -13.953], [-2.799, 2.269, -13.922], [-9.2, 5.032, -13.843], [-11.881, 2.172, -13.901], [-11.952, 4.87, -13.788], [-2.794, 5.021, -13.82], [-5.396, 5.008, -13.766], [-7.345, 3.703, -12.77], [-10.394, 1.601, -11.592], [-4.165, 5.614, -11.543], [-12.441, 5.698, -11.535], [-8.367, 5.692, -11.449], [-2.079, 1.416, -11.579], [-6.272, 1.472, -11.492], [-12.525, 4.446, -9.385], [-4.168, 4.409, -9.373], [-8.343, 4.457, -9.296], [-10.428, 3.105, -9.413], [-2.081, 3.037, -9.454], [-6.253, 3.071, -9.358], [-12.528, 5.8, -7.296], [-4.158, 5.802, -7.3], [-8.361, 5.831, -7.252], [-10.451, 1.487, -7.337], [-2.076, 1.483, -7.334], [-6.257, 1.463, -7.3], [-8.351, 4.429, -5.22], [-10.439, 3.055, -5.22], [-4.176, 4.429, -5.22], [-6.264, 3.055, -5.22], [-12.527, 4.429, -5.22], [-2.088, 3.055, -5.22], [-8.351, 5.803, -3.132], [-10.439, 1.476, -3.132], [-4.176, 5.803, -3.132], [-6.264, 1.476, -3.132], [-12.527, 5.803, -3.132], [-2.088, 1.476, -3.132], [-8.351, 4.429, -1.044], [-10.439, 3.055, -1.044], [-4.176, 4.429, -1.044], [-6.264, 3.055, -1.044], [-12.527, 4.429, -1.044], [-2.088, 3.055, -1.044], [-8.351, 5.803, 1.044], [-10.439, 1.476, 1.044], [-4.176, 5.803, 1.044], [-6.264, 1.476, 1.044], [-12.527, 5.803, 1.044], [-2.088, 1.476, 1.044], [-8.351, 4.429, 3.132], [-10.439, 3.055, 3.132], [-4.176, 4.429, 3.132], [-6.264, 3.055, 3.132], [-12.527, 4.429, 3.132], [-2.088, 3.055, 3.132], [-8.351, 5.803, 5.22], [-10.439, 1.476, 5.22], [-4.176, 5.803, 5.22], [-6.264, 1.476, 5.22], [-12.527, 5.803, 5.22], [-2.088, 1.476, 5.22], [-4.179, 4.41, 7.243], [-12.524, 4.423, 7.25], [-8.355, 4.426, 7.262], [-2.08, 3.076, 7.318], [-10.437, 3.051, 7.336], [-6.279, 3.067, 7.324], [-4.144, 5.886, 9.207], [-0.022, 5.837, 9.263], [-8.352, 5.799, 9.32], [-10.444, 1.49, 9.452], [-6.264, 1.506, 9.464], [-2.075, 1.568, 9.501], [-4.245, 4.604, 11.334], [-12.414, 4.473, 11.322], [-8.431, 4.415, 11.369], [-10.441, 2.988, 11.647], [-6.274, 3.192, 11.554], [-2.097, 3.409, 11.679], [-2.55, 0.831, 12.233], [-5.322, 0.818, 12.315], [-11.618, 0.627, 12.484], [-8.86, 0.578, 12.68], [-6.928, 4.959, 13.748], [-10.34, 4.914, 14.348], [-0.898, 5.059, 13.892], [-3.925, 5.119, 14.203], [-0.841, 2.166, 13.97], [-3.962, 2.21, 14.259], [-6.984, 2.052, 13.944], [-10.306, 2.075, 14.23], [-8.427, 3.565, 15.68], [-5.707, 3.644, 15.751], [-2.237, 3.654, 15.772], [-12.044, 3.551, 15.842], [-8.473, 0.542, 15.658], [-5.724, 0.527, 15.776], [-2.225, 0.599, 15.766], [-12.01, 0.606, 15.821], [-7.101, 2.076, 17.575], [-3.987, 2.099, 17.225], [-0.918, 2.095, 17.646], [-10.179, 2.085, 17.202], [-7.143, 5.036, 17.689], [-3.989, 5.05, 17.315], [-0.847, 5.057, 17.708], [-10.192, 5.049, 17.309], [-8.867, 3.533, 19.155], [-5.348, 3.548, 19.158], [-2.651, 3.577, 19.188], [-11.594, 3.54, 19.109], [-8.885, 0.654, 19.175], [-5.348, 0.637, 19.158], [-2.644, 0.612, 19.186], [-11.585, 0.656, 19.14], [-7.103, 2.088, 20.619], [-3.981, 2.085, 21.102], [-0.86, 2.088, 20.606], [-10.265, 2.111, 21.086], [-7.119, 5.045, 20.634], [-3.998, 5.059, 21.076], [-0.828, 5.036, 20.628], [-10.251, 5.031, 21.034], [-8.454, 3.529, 22.527], [-5.759, 3.547, 22.533], [-2.225, 3.533, 22.551], [-12.049, 3.537, 22.519], [-8.492, 0.634, 22.503], [-5.792, 0.633, 22.533], [-2.18, 0.631, 22.52], [-12.003, 0.632, 22.526]]}}, {"contact_face": "(100)", "contact_strains_percent": [6.4, -6.0], "area_angstrom2": 98.6, "formula": "Ag41As24Ga46Sb24Zn48", "electron_barrier_eV": 0.29, "hole_barrier_eV": 0.13, "interface_energy_J_per_m2": 0.71, "k_mesh": [4, 2, 1], "largest_force_eV_per_angstrom": 0.057, "relaxation_settled": true, "thickest_mixed_layer_angstrom": 0.2, "contact_atoms": 89, "contact_atoms_over_3.6_angstrom_from_the_semiconductors": 63, "structure_from_the_learned_potential": {"lattice_angstrom": [[0.0, 5.905, 0.0], [-16.703, 0.0, 0.0], [-4.051, -1.5, 39.057]], "species": ["Zn", "Zn", "Zn", "Zn", "Zn", "Zn", "Zn", "Zn", "Zn", "Zn", "Ag", "Ag", "Ag", "Ag", "Ag", "Ag", "Ag", "Ag", "Ag", "Ag", "Zn", "Zn", "Zn", "Zn", "Zn", "Zn", "Zn", "Zn", "Zn", "Zn", "Zn", "Ag", "Sb", "Ga", "Sb", "Ga", "Ga", "Ga", "Sb", "Sb", "As", "As", "As", "As", "Ga", "Ga", "Ga", "Ga", "Ga", "Ga", "Ga", "Ga", "Sb", "Sb", "Sb", "Sb", "As", "Ga", "As", "Ga", "As", "Ga", "As", "Ga", "Ga", "Sb", "Ga", "Sb", "Ga", "Sb", "Ga", "Sb", "As", "Ga", "As", "Ga", "As", "Ga", "As", "Ga", "Ga", "Sb", "Ga", "Sb", "Ga", "Sb", "Ga", "Sb", "As", "Ga", "As", "Ga", "As", "Ga", "As", "Ga", "Ga", "Sb", "Ga", "Sb", "Ga", "Sb", "Ga", "Sb", "As", "As", "As", "As", "Ga", "Ga", "Ga", "Ga", "Ga", "Ga", "Ga", "Ga", "Sb", "Sb", "Sb", "Sb", "As", "As", "As", "As", "Ga", "Ga", "Zn", "Zn", "Zn", "Zn", "Ag", "Zn", "Zn", "Ag", "Ag", "Ag", "Ag", "Ag", "Ag", "Ag", "Zn", "Ag", "Ag", "Zn", "Zn", "Zn", "Zn", "Zn", "Zn", "Zn", "Zn", "Zn", "Zn", "Ag", "Ag", "Ag", "Ag", "Ag", "Ag", "Ag", "Ag", "Ag", "Ag", "Zn", "Zn", "Zn", "Zn", "Zn", "Zn", "Zn", "Zn", "Zn", "Zn", "Ag", "Ag", "Ag", "Ag", "Ag", "Ag", "Ag", "Ag", "Ag", "Ag"], "cartesian_positions_angstrom": [[-12.635, 5.052, -17.272], [-6.0, 2.044, -17.275], [-12.638, 2.037, -17.27], [-5.986, 5.085, -17.273], [-2.486, 2.046, -17.007], [-2.513, 5.071, -16.999], [-16.088, 5.092, -17.099], [-16.063, 2.006, -17.083], [-9.503, 5.073, -16.797], [-9.518, 2.036, -16.819], [-4.385, 3.568, -15.743], [-4.343, 0.626, -15.628], [-14.306, 3.565, -15.688], [-7.518, 3.559, -15.566], [-14.273, 0.572, -15.583], [-11.283, 3.558, -15.414], [-0.896, 3.558, -15.446], [-11.321, 0.564, -15.32], [-7.484, 0.607, -15.446], [-0.97, 0.583, -15.261], [-9.436, 2.082, -14.124], [-15.816, 2.114, -13.97], [-5.73, 2.174, -13.974], [-2.846, 2.206, -14.03], [-15.76, 5.014, -13.876], [-9.37, 5.078, -14.002], [-2.99, 4.972, -13.867], [-12.956, 4.816, -13.743], [-12.909, 2.135, -13.761], [-5.657, 5.048, -13.816], [-0.968, 3.726, -12.811], [-7.66, 3.597, -12.748], [-14.621, 1.578, -11.587], [-4.142, 5.66, -11.618], [-10.457, 1.534, -11.676], [-12.549, 5.717, -11.537], [0.018, 5.709, -11.486], [-8.415, 5.73, -11.456], [-2.042, 1.524, -11.528], [-6.277, 1.435, -11.477], [-12.51, 4.461, -9.388], [-4.162, 4.456, -9.404], [-16.695, 4.47, -9.328], [-8.358, 4.431, -9.34], [-14.612, 3.115, -9.428], [-10.432, 3.052, -9.47], [-6.246, 3.086, -9.397], [-2.084, 3.094, -9.385], [-12.52, 5.807, -7.297], [-4.175, 5.814, -7.304], [-8.366, 5.815, -7.282], [-16.687, 5.836, -7.268], [-14.599, 1.5, -7.34], [-10.445, 1.493, -7.344], [-6.264, 1.48, -7.315], [-2.086, 1.485, -7.314], [-12.527, 4.429, -5.22], [-14.615, 3.055, -5.22], [-8.351, 4.429, -5.22], [-10.439, 3.055, -5.22], [-4.176, 4.429, -5.22], [-6.264, 3.055, -5.22], [-16.703, 4.429, -5.22], [-2.088, 3.055, -5.22], [-12.527, 5.803, -3.132], [-14.615, 1.476, -3.132], [-8.351, 5.803, -3.132], [-10.439, 1.476, -3.132], [-4.176, 5.803, -3.132], [-6.264, 1.476, -3.132], [-16.703, 5.803, -3.132], [-2.088, 1.476, -3.132], [-12.527, 4.429, -1.044], [-14.615, 3.055, -1.044], [-8.351, 4.429, -1.044], [-10.439, 3.055, -1.044], [-4.176, 4.429, -1.044], [-6.264, 3.055, -1.044], [-16.703, 4.429, -1.044], [-2.088, 3.055, -1.044], [-12.527, 5.803, 1.044], [-14.615, 1.476, 1.044], [-8.351, 5.803, 1.044], [-10.439, 1.476, 1.044], [-4.176, 5.803, 1.044], [-6.264, 1.476, 1.044], [-16.703, 5.803, 1.044], [-2.088, 1.476, 1.044], [-12.527, 4.429, 3.132], [-14.615, 3.055, 3.132], [-8.351, 4.429, 3.132], [-10.439, 3.055, 3.132], [-4.176, 4.429, 3.132], [-6.264, 3.055, 3.132], [-16.703, 4.429, 3.132], [-2.088, 3.055, 3.132], [-12.527, 5.803, 5.22], [-14.615, 1.476, 5.22], [-8.351, 5.803, 5.22], [-10.439, 1.476, 5.22], [-4.176, 5.803, 5.22], [-6.264, 1.476, 5.22], [-16.703, 5.803, 5.22], [-2.088, 1.476, 5.22], [-8.354, 4.393, 7.24], [-16.701, 4.413, 7.256], [-4.177, 4.427, 7.276], [-12.533, 4.428, 7.284], [-2.088, 3.058, 7.318], [-14.61, 3.046, 7.329], [-6.252, 3.045, 7.344], [-10.464, 3.04, 7.347], [-8.342, 5.888, 9.174], [-16.695, 5.815, 9.286], [-4.195, 5.841, 9.307], [-12.526, 5.792, 9.358], [-2.084, 1.502, 9.437], [-14.614, 1.501, 9.474], [-6.262, 1.549, 9.55], [-10.448, 1.506, 9.526], [-8.363, 4.611, 11.309], [-0.031, 4.472, 11.368], [-4.116, 4.554, 11.434], [-12.596, 4.445, 11.46], [-2.126, 3.04, 11.636], [-14.677, 3.056, 11.71], [-6.268, 3.278, 11.778], [-10.422, 3.208, 11.677], [-9.83, 0.7, 12.343], [-6.848, 0.752, 12.329], [-13.557, 0.728, 12.654], [-3.449, 0.663, 12.753], [-16.397, 0.542, 12.812], [-11.561, 5.023, 13.942], [-5.307, 4.963, 14.075], [-11.371, 2.094, 14.003], [-5.369, 2.049, 14.096], [-1.57, 2.029, 13.972], [-8.353, 2.228, 14.01], [-8.281, 5.092, 14.025], [-15.058, 2.17, 14.226], [-1.578, 4.909, 14.008], [-14.901, 4.824, 14.363], [-13.203, 0.659, 15.574], [-3.328, 0.546, 15.437], [-3.344, 3.508, 15.43], [-0.016, 0.548, 15.652], [-13.11, 3.436, 15.649], [-6.922, 0.58, 15.849], [-6.908, 3.578, 15.846], [-9.938, 3.646, 15.654], [-9.913, 0.538, 15.639], [-0.069, 3.519, 15.732], [-4.954, 2.05, 17.024], [-1.762, 2.028, 17.176], [-15.011, 2.042, 17.141], [-11.5, 2.046, 17.239], [-8.555, 2.078, 17.443], [-4.927, 5.006, 17.076], [-1.748, 5.007, 17.255], [-14.977, 5.014, 17.266], [-11.62, 5.031, 17.266], [-8.54, 5.025, 17.527], [-6.578, 3.511, 18.665], [-3.427, 3.489, 18.758], [-0.012, 3.493, 18.773], [-13.298, 3.476, 18.698], [-10.181, 3.539, 19.104], [-6.578, 0.614, 18.667], [-3.429, 0.605, 18.762], [-0.009, 0.598, 18.79], [-13.306, 0.637, 18.716], [-10.175, 0.597, 19.112], [-5.043, 2.053, 20.416], [-1.766, 2.048, 20.36], [-14.951, 2.053, 20.358], [-11.972, 2.066, 20.603], [-8.169, 2.063, 20.383], [-5.052, 5.008, 20.306], [-1.76, 4.994, 20.318], [-14.943, 4.995, 20.298], [-11.992, 5.014, 20.534], [-8.157, 5.024, 20.396]]}, "structure_relaxed_in_r2scan": {"lattice_angstrom": [[0.0, 5.905, 0.0], [-16.703, 0.0, 0.0], [-4.088, -1.612, 39.079]], "species": ["Zn", "Zn", "Zn", "Zn", "Zn", "Zn", "Zn", "Zn", "Zn", "Zn", "Ag", "Ag", "Ag", "Ag", "Ag", "Ag", "Ag", "Ag", "Ag", "Ag", "Zn", "Zn", "Zn", "Zn", "Zn", "Zn", "Zn", "Zn", "Zn", "Zn", "Zn", "Ag", "Sb", "Ga", "Sb", "Ga", "Ga", "Ga", "Sb", "Sb", "As", "As", "As", "As", "Ga", "Ga", "Ga", "Ga", "Ga", "Ga", "Ga", "Ga", "Sb", "Sb", "Sb", "Sb", "As", "Ga", "As", "Ga", "As", "Ga", "As", "Ga", "Ga", "Sb", "Ga", "Sb", "Ga", "Sb", "Ga", "Sb", "As", "Ga", "As", "Ga", "As", "Ga", "As", "Ga", "Ga", "Sb", "Ga", "Sb", "Ga", "Sb", "Ga", "Sb", "As", "Ga", "As", "Ga", "As", "Ga", "As", "Ga", "Ga", "Sb", "Ga", "Sb", "Ga", "Sb", "Ga", "Sb", "As", "As", "As", "As", "Ga", "Ga", "Ga", "Ga", "Ga", "Ga", "Ga", "Ga", "Sb", "Sb", "Sb", "Sb", "As", "As", "As", "As", "Ga", "Ga", "Zn", "Zn", "Zn", "Zn", "Ag", "Zn", "Zn", "Ag", "Ag", "Ag", "Ag", "Ag", "Ag", "Ag", "Zn", "Ag", "Ag", "Zn", "Zn", "Zn", "Zn", "Zn", "Zn", "Zn", "Zn", "Zn", "Zn", "Ag", "Ag", "Ag", "Ag", "Ag", "Ag", "Ag", "Ag", "Ag", "Ag", "Zn", "Zn", "Zn", "Zn", "Zn", "Zn", "Zn", "Zn", "Zn", "Zn", "Ag", "Ag", "Ag", "Ag", "Ag", "Ag", "Ag", "Ag", "Ag", "Ag"], "cartesian_positions_angstrom": [[-12.574, 5.131, -17.244], [-6.022, 2.095, -17.309], [-12.592, 2.1, -17.226], [-6.038, 5.136, -17.262], [-2.496, 2.083, -16.911], [-2.513, 5.153, -16.885], [-15.991, 5.096, -17.409], [-15.937, 2.14, -17.395], [-9.621, 5.147, -16.8], [-9.635, 2.105, -16.8], [-4.451, 3.59, -15.747], [-4.412, 0.658, -15.63], [-14.344, 3.623, -15.786], [-7.558, 3.607, -15.548], [-14.387, 0.626, -15.677], [-11.322, 3.62, -15.356], [-0.686, 3.616, -15.578], [-11.411, 0.626, -15.249], [-7.551, 0.664, -15.466], [-0.668, 0.649, -15.448], [-9.464, 2.142, -14.091], [-15.794, 2.225, -13.904], [-5.816, 2.178, -13.964], [-2.698, 2.217, -14.175], [-15.674, 5.004, -13.818], [-9.467, 5.118, -13.933], [-2.993, 4.962, -13.902], [-13.022, 4.864, -13.752], [-13.025, 2.22, -13.77], [-5.642, 5.061, -13.779], [-1.016, 3.779, -12.914], [-7.676, 3.656, -12.763], [-14.626, 1.549, -11.576], [-4.171, 5.634, -11.61], [-10.44, 1.506, -11.664], [-12.531, 5.687, -11.516], [-0.0, 5.678, -11.482], [-8.407, 5.716, -11.384], [-2.062, 1.496, -11.632], [-6.289, 1.44, -11.469], [-12.514, 4.441, -9.366], [-4.165, 4.434, -9.403], [-16.716, 4.453, -9.323], [-8.353, 4.415, -9.287], [-14.624, 3.106, -9.432], [-10.423, 3.048, -9.457], [-6.248, 3.072, -9.378], [-2.093, 3.053, -9.436], [-12.526, 5.803, -7.291], [-4.167, 5.796, -7.305], [-8.366, 5.819, -7.259], [-16.698, 5.823, -7.268], [-14.607, 1.489, -7.343], [-10.45, 1.482, -7.339], [-6.259, 1.463, -7.309], [-2.088, 1.479, -7.33], [-12.527, 4.429, -5.22], [-14.615, 3.055, -5.22], [-8.351, 4.429, -5.22], [-10.439, 3.055, -5.22], [-4.176, 4.429, -5.22], [-6.264, 3.055, -5.22], [-16.703, 4.429, -5.22], [-2.088, 3.055, -5.22], [-12.527, 5.803, -3.132], [-14.615, 1.476, -3.132], [-8.351, 5.803, -3.132], [-10.439, 1.476, -3.132], [-4.176, 5.803, -3.132], [-6.264, 1.476, -3.132], [-16.703, 5.803, -3.132], [-2.088, 1.476, -3.132], [-12.527, 4.429, -1.044], [-14.615, 3.055, -1.044], [-8.351, 4.429, -1.044], [-10.439, 3.055, -1.044], [-4.176, 4.429, -1.044], [-6.264, 3.055, -1.044], [-16.703, 4.429, -1.044], [-2.088, 3.055, -1.044], [-12.527, 5.803, 1.044], [-14.615, 1.476, 1.044], [-8.351, 5.803, 1.044], [-10.439, 1.476, 1.044], [-4.176, 5.803, 1.044], [-6.264, 1.476, 1.044], [-16.703, 5.803, 1.044], [-2.088, 1.476, 1.044], [-12.527, 4.429, 3.132], [-14.615, 3.055, 3.132], [-8.351, 4.429, 3.132], [-10.439, 3.055, 3.132], [-4.176, 4.429, 3.132], [-6.264, 3.055, 3.132], [-16.703, 4.429, 3.132], [-2.088, 3.055, 3.132], [-12.527, 5.803, 5.22], [-14.615, 1.476, 5.22], [-8.351, 5.803, 5.22], [-10.439, 1.476, 5.22], [-4.176, 5.803, 5.22], [-6.264, 1.476, 5.22], [-16.703, 5.803, 5.22], [-2.088, 1.476, 5.22], [-8.338, 4.394, 7.235], [-16.685, 4.41, 7.241], [-4.157, 4.437, 7.272], [-12.528, 4.436, 7.281], [-2.077, 3.053, 7.331], [-14.594, 3.04, 7.347], [-6.228, 3.067, 7.325], [-10.455, 3.069, 7.327], [-8.305, 5.889, 9.173], [-16.677, 5.829, 9.253], [-4.15, 5.823, 9.326], [-12.505, 5.791, 9.363], [-2.06, 1.524, 9.465], [-14.587, 1.514, 9.508], [-6.222, 1.545, 9.505], [-10.422, 1.493, 9.471], [-8.3, 4.568, 11.276], [0.025, 4.477, 11.305], [-4.02, 4.518, 11.436], [-12.552, 4.412, 11.436], [-1.998, 3.017, 11.724], [-14.656, 3.06, 11.782], [-6.174, 3.24, 11.714], [-10.377, 3.181, 11.601], [-9.754, 0.7, 12.27], [-6.866, 0.748, 12.276], [-13.539, 0.655, 12.703], [-3.443, 0.526, 12.875], [-16.531, 0.494, 12.814], [-11.391, 5.007, 13.864], [-5.438, 4.915, 14.105], [-11.288, 2.061, 13.99], [-5.44, 1.981, 14.119], [-1.592, 1.984, 14.06], [-8.332, 2.196, 14.033], [-8.294, 5.089, 14.018], [-15.136, 2.126, 14.174], [-1.532, 4.874, 14.273], [-15.08, 4.779, 14.327], [-13.224, 0.571, 15.408], [-3.459, 0.502, 15.437], [-3.463, 3.466, 15.398], [0.044, 0.588, 15.771], [-13.114, 3.455, 15.442], [-6.979, 0.52, 15.974], [-6.976, 3.556, 15.926], [-9.885, 3.636, 15.666], [-9.874, 0.494, 15.683], [-0.029, 3.383, 15.871], [-4.974, 2.016, 17.051], [-1.925, 1.999, 17.163], [-14.779, 2.015, 17.097], [-11.597, 2.018, 17.087], [-8.688, 2.043, 17.512], [-4.922, 4.961, 17.152], [-1.884, 4.956, 17.247], [-14.776, 4.971, 17.2], [-11.689, 4.998, 17.176], [-8.663, 4.983, 17.671], [-6.646, 3.472, 18.662], [-3.512, 3.421, 18.896], [0.067, 3.476, 18.558], [-13.231, 3.438, 18.76], [-10.374, 3.492, 19.126], [-6.656, 0.584, 18.66], [-3.478, 0.599, 18.872], [0.063, 0.562, 18.533], [-13.247, 0.608, 18.764], [-10.353, 0.582, 19.123], [-5.263, 2.013, 20.467], [-1.52, 2.018, 20.228], [-15.039, 2.021, 20.309], [-12.082, 2.019, 20.727], [-8.237, 2.026, 20.432], [-5.175, 4.987, 20.339], [-1.576, 4.954, 20.204], [-15.02, 4.974, 20.243], [-12.105, 4.978, 20.64], [-8.188, 4.983, 20.465]]}}, {"contact_face": "(110)", "contact_strains_percent": [-6.0, -6.0], "area_angstrom2": 49.3, "formula": "Ag24As12Ga24Sb12Zn22", "electron_barrier_eV": 0.2, "hole_barrier_eV": 0.22, "interface_energy_J_per_m2": 0.08, "k_mesh": [4, 4, 1], "largest_force_eV_per_angstrom": 0.044, "relaxation_settled": true, "thickest_mixed_layer_angstrom": 0.0, "contact_atoms": 46, "contact_atoms_over_3.6_angstrom_from_the_semiconductors": 32, "structure_from_the_learned_potential": {"lattice_angstrom": [[4.176, 5.905, 0.0], [-4.176, 5.905, 0.0], [-1.292, -4.953, 40.3]], "species": ["Zn", "Zn", "Zn", "Zn", "Ag", "Ag", "Ag", "Ag", "Ag", "Ag", "Ag", "Ag", "Zn", "Zn", "Sb", "Sb", "Ga", "Ga", "As", "As", "Ga", "Ga", "Ga", "Ga", "Sb", "Sb", "As", "Ga", "As", "Ga", "Ga", "Sb", "Ga", "Sb", "As", "Ga", "As", "Ga", "Ga", "Sb", "Ga", "Sb", "As", "Ga", "As", "Ga", "Ga", "Sb", "Ga", "Sb", "As", "As", "Ga", "Ga", "Ga", "Ga", "Sb", "Sb", "As", "As", "Ga", "Ga", "Zn", "Zn", "Zn", "Zn", "Ag", "Ag", "Ag", "Ag", "Ag", "Ag", "Ag", "Ag", "Zn", "Zn", "Zn", "Zn", "Zn", "Zn", "Zn", "Zn", "Ag", "Ag", "Ag", "Ag", "Zn", "Zn", "Zn", "Zn", "Ag", "Ag", "Ag", "Ag"], "cartesian_positions_angstrom": [[1.306, 2.376, -16.719], [1.305, 8.284, -16.718], [1.323, 5.443, -16.591], [-2.852, 5.44, -16.59], [-0.78, 9.801, -15.724], [-0.778, 3.896, -15.724], [-0.767, 6.86, -15.583], [3.409, 6.861, -15.586], [1.352, 2.421, -14.127], [1.354, 8.326, -14.127], [-2.944, 5.344, -13.939], [1.235, 5.345, -13.939], [-0.777, 9.696, -13.021], [-0.778, 3.794, -13.022], [2.124, 7.45, -11.616], [-2.052, 7.449, -11.616], [-0.009, 11.655, -11.501], [-0.009, 5.75, -11.501], [-0.003, 10.365, -9.367], [-0.003, 4.458, -9.367], [2.072, 8.986, -9.423], [-2.102, 8.986, -9.425], [0.006, 11.724, -7.286], [0.006, 5.818, -7.287], [2.092, 7.395, -7.328], [-2.084, 7.397, -7.33], [0.0, 10.334, -5.22], [2.088, 3.055, -5.22], [0.0, 4.429, -5.22], [-2.088, 3.055, -5.22], [0.0, 11.708, -3.132], [-2.088, 7.381, -3.132], [0.0, 5.803, -3.132], [2.088, 7.381, -3.132], [0.0, 10.334, -1.044], [2.088, 3.055, -1.044], [0.0, 4.429, -1.044], [-2.088, 3.055, -1.044], [0.0, 11.708, 1.044], [-2.088, 7.381, 1.044], [0.0, 5.803, 1.044], [2.088, 7.381, 1.044], [0.0, 10.334, 3.132], [2.088, 3.055, 3.132], [0.0, 4.429, 3.132], [-2.088, 3.055, 3.132], [0.0, 11.708, 5.22], [-2.088, 7.381, 5.22], [0.0, 5.803, 5.22], [2.088, 7.381, 5.22], [-0.0, 4.405, 7.267], [-0.002, 10.311, 7.268], [-2.088, 8.935, 7.341], [2.086, 8.936, 7.341], [-0.002, 5.825, 9.273], [-0.002, 11.731, 9.273], [-2.09, 7.391, 9.491], [2.086, 7.392, 9.49], [-0.001, 4.498, 11.368], [-0.001, 10.404, 11.368], [2.09, 8.912, 11.689], [-2.086, 8.912, 11.689], [0.019, 6.104, 13.228], [0.016, 12.011, 13.227], [0.02, 3.104, 13.606], [0.018, 9.01, 13.604], [2.106, 7.582, 14.089], [-2.069, 7.579, 14.087], [2.107, 4.686, 14.542], [-2.068, 4.686, 14.54], [0.02, 6.416, 15.892], [0.021, 0.512, 15.89], [0.02, 3.485, 16.231], [0.022, 9.39, 16.229], [2.108, 7.852, 16.929], [-2.067, 7.854, 16.927], [2.108, 5.083, 17.144], [-2.069, 5.086, 17.144], [0.019, 10.824, 18.587], [0.021, 1.836, 18.439], [0.019, 4.924, 18.586], [0.02, 7.745, 18.44], [2.108, 6.366, 19.585], [-2.068, 3.388, 19.428], [-2.068, 6.366, 19.586], [2.105, 3.388, 19.43], [2.104, 3.373, 22.121], [2.114, 6.388, 22.242], [-2.071, 3.375, 22.12], [-2.061, 6.386, 22.242], [0.021, 4.888, 21.262], [0.02, 7.829, 21.143], [0.019, -1.017, 21.263], [0.02, 1.924, 21.144]]}, "structure_relaxed_in_r2scan": {"lattice_angstrom": [[4.176, 5.905, 0.0], [-4.176, 5.905, 0.0], [-1.316, -5.001, 40.27]], "species": ["Zn", "Zn", "Zn", "Zn", "Ag", "Ag", "Ag", "Ag", "Ag", "Ag", "Ag", "Ag", "Zn", "Zn", "Sb", "Sb", "Ga", "Ga", "As", "As", "Ga", "Ga", "Ga", "Ga", "Sb", "Sb", "As", "Ga", "As", "Ga", "Ga", "Sb", "Ga", "Sb", "As", "Ga", "As", "Ga", "Ga", "Sb", "Ga", "Sb", "As", "Ga", "As", "Ga", "Ga", "Sb", "Ga", "Sb", "As", "As", "Ga", "Ga", "Ga", "Ga", "Sb", "Sb", "As", "As", "Ga", "Ga", "Zn", "Zn", "Zn", "Zn", "Ag", "Ag", "Ag", "Ag", "Ag", "Ag", "Ag", "Ag", "Zn", "Zn", "Zn", "Zn", "Zn", "Zn", "Zn", "Zn", "Ag", "Ag", "Ag", "Ag", "Zn", "Zn", "Zn", "Zn", "Ag", "Ag", "Ag", "Ag"], "cartesian_positions_angstrom": [[1.332, 2.445, -16.708], [1.332, 8.351, -16.708], [1.348, 5.484, -16.597], [-2.828, 5.483, -16.597], [-0.757, 9.854, -15.71], [-0.756, 3.949, -15.711], [-0.737, 6.917, -15.584], [3.438, 6.917, -15.584], [1.396, 2.458, -14.126], [1.397, 8.364, -14.126], [-2.903, 5.4, -13.963], [1.274, 5.401, -13.963], [-0.74, 9.702, -13.05], [-0.74, 3.799, -13.051], [2.069, 7.406, -11.627], [-2.106, 7.406, -11.627], [-0.047, 11.621, -11.477], [-0.047, 5.716, -11.476], [-0.034, 10.323, -9.333], [-0.035, 4.417, -9.333], [2.042, 8.952, -9.416], [-2.133, 8.952, -9.417], [-0.008, 11.706, -7.279], [-0.008, 5.801, -7.279], [2.079, 7.376, -7.322], [-2.096, 7.376, -7.322], [0.0, 10.334, -5.22], [2.088, 3.055, -5.22], [0.0, 4.429, -5.22], [-2.088, 3.055, -5.22], [0.0, 11.708, -3.132], [-2.088, 7.381, -3.132], [0.0, 5.803, -3.132], [2.088, 7.381, -3.132], [0.0, 10.334, -1.044], [2.088, 3.055, -1.044], [0.0, 4.429, -1.044], [-2.088, 3.055, -1.044], [0.0, 11.708, 1.044], [-2.088, 7.381, 1.044], [0.0, 5.803, 1.044], [2.088, 7.381, 1.044], [0.0, 10.334, 3.132], [2.088, 3.055, 3.132], [0.0, 4.429, 3.132], [-2.088, 3.055, 3.132], [0.0, 11.708, 5.22], [-2.088, 7.381, 5.22], [0.0, 5.803, 5.22], [2.088, 7.381, 5.22], [-0.003, 4.41, 7.25], [-0.004, 10.316, 7.25], [-2.091, 8.936, 7.35], [2.084, 8.937, 7.35], [-0.008, 5.83, 9.254], [-0.008, 11.736, 9.255], [-2.095, 7.405, 9.494], [2.08, 7.405, 9.493], [-0.017, 4.493, 11.341], [-0.017, 10.398, 11.341], [2.079, 8.924, 11.718], [-2.097, 8.924, 11.718], [0.022, 6.049, 13.237], [0.022, 11.955, 13.237], [0.023, 3.057, 13.628], [0.023, 8.962, 13.627], [2.108, 7.537, 14.085], [-2.067, 7.537, 14.084], [2.105, 4.648, 14.522], [-2.071, 4.648, 14.521], [0.021, 6.419, 15.88], [0.021, 0.514, 15.88], [0.02, 3.472, 16.224], [0.022, 9.377, 16.223], [2.108, 7.845, 16.971], [-2.068, 7.847, 16.97], [2.108, 5.061, 17.131], [-2.069, 5.063, 17.131], [0.023, 10.837, 18.533], [0.024, 1.886, 18.451], [0.023, 4.935, 18.532], [0.024, 7.793, 18.451], [2.118, 6.397, 19.57], [-2.067, 3.413, 19.445], [-2.058, 6.397, 19.57], [2.106, 3.414, 19.446], [2.11, 3.384, 22.12], [2.116, 6.387, 22.23], [-2.066, 3.385, 22.119], [-2.059, 6.386, 22.23], [0.031, 4.903, 21.235], [0.027, 7.835, 21.168], [0.03, -1.002, 21.236], [0.027, 1.93, 21.168]]}}], "notes_on_the_results": {"notes": ["in cell 1 the two interfaces together are rich in the semiconductor's anions, as the search could choose among a face's endings and add atoms; a real contact with fewer to draw on could have another barrier", "the search could add or remove atoms at the chemical potentials given, as if from a reservoir, and the interface energy includes what that gained; had the two crystals been their only source, with pure elements left over or the alloy's proportions shifted, the same cells would give 0.53 J/m², or less if those elements reacted in turn", "in cell 3 the thin contact has sheared, changed its structure or lost its order, as most atoms in its middle have left its crystal's sites, and the interface energy includes what that gained"]}, "run_times": ["structure search with the learned potential PET-MAD, 4 runs (94 to 183 atoms): 382 to 854 s each on 16 vCPUs (AMD EPYC, Intel Xeon).", "r²SCAN relaxation in our DFT code, 2 runs (94 to 141 atoms): 111 to 138 s each on 16 vCPUs (AMD EPYC).", "r²SCAN single point in our DFT code (141 atoms): 574 s on 16 vCPUs (AMD EPYC).", "r²SCAN relaxation in our DFT code (183 atoms): 335 s on 60 vCPUs (AMD EPYC).", "r²SCAN single point in our DFT code (183 atoms): 162 s on 60 vCPUs (AMD EPYC).", "r²SCAN single point in our DFT code (94 atoms): 174 s on 16 vCPUs (Intel Xeon)."]}